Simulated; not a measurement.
{"formula": "GaTi2V2Se8", "space_group": "Imm2", "property": "surface energy and band edges", "of": {"face": "(0 0 1)", "terminations": ["2 Se, with 2 Se at 0.08 Å and 2 Ti at 0.32 Å beneath it as cut", "2 Se, with 2 Se at 0.09 Å and 2 V at 0.24 Å beneath it as cut"]}, "method": {"name": "r²SCAN on a slab, with HSE06 for the band edges that are marked so", "program": "dft", "known_error": "Magnets with a gap are untested, and on ten faces of other crystals ionisation energies were on average 0.8 eV too low in r²SCAN and 0.4 eV off in HSE06, and up to 1.7 and 1.1 too low."}, "notes": ["The slab was started in the crystal's magnetic order, and no other was tried at the face.", "The moments are sizes, for each element's outermost atoms, however deep those lie. Each is within a sphere whose radius is about 0.4 of its atom's shortest bond, so a change in that bond at the face changes the value by that alone.", "The cut breaks 3.7 Ti–Se (2.75 Å) and 3.7 V–Se (2.66 Å) bonds per nm², for the two new faces together.", "The slab's two sides differ, so its energy and stress are their means, and any pair of numbers is in the order of the terminations.", "The slab's atoms weren't shaken in DFT, so any distortion that orders the orbitals at the face may have been missed. In our tests with a U on six faces whose ions have a choice of orbitals, shaking lowered two surface energies, by 12 and 23%.", "The slab is bare and stoichiometric. A learned potential (PET-OMat) chose its cut and starting positions, from which r²SCAN relaxed it, with its middle held. A reconstruction may have been missed.", "The remaining notes are on the crystal's structure and ground state.", "r²SCAN can choose the wrong magnetic order, or give one to a crystal that really has none."], "caution": "The crystal's structure or ground state is in some doubt; see the notes after the results.", "values": {"mean_surface_energy_J_per_m2": 0.32, "ionisation_energy_eV": [5.33, 5.5], "electron_affinity_eV": [5.12, 5.29], "ionisation_energy_hse06_eV": [5.81, 6.19], "electron_affinity_hse06_eV": [4.88, 5.25], "mean_tensile_surface_stress_averaged_over_directions_N_per_m": 1.2, "outer_atoms_move_out_from_slab_middle_A": [{"Se": 0.11}, {"Se": 0.07}], "moment_within_spheres_of_topmost_atoms_μB": [{"Ti": 0.27, "V": 1.93}, {"Ti": 0.45, "V": 1.79}], "their_moment_within_spheres_in_the_crystal_μB": [{"Ti": 0.32, "V": 1.9}, {"Ti": 0.32, "V": 1.9}]}, "structure": {"cell": {"a": 7.324, "b": 7.381, "c": 10.476}, "sites": [["Ga", "2a", 0, 0, 0], ["Ti", "4d", 0, 0.2256, 0.3869], ["V", "4c", 0.2158, 0, 0.6044], ["Se", "4c", 0.2477, 0, 0.3639], ["Se", "4c", 0.2613, 0, 0.8563], ["Se", "4d", 0, 0.2604, 0.6186], ["Se", "4d", 0, 0.2759, 0.127]], "relaxed_in": "r²SCAN", "starting_structure": "a guess, made by putting other elements into another crystal's structure, and relaxing or resizing it with learned potentials", "slab": {"atoms": 78, "thickness_A": 15.7, "surface_cell": {"a": 7.32, "b": 14.76, "gamma": 90.0}}}, "ground_state": {"method": "r²SCAN", "program": "dft", "energy_above_hull_meV_per_atom": 0, "magnetic_order": "antiferromagnetic"}, "notes_on_the_results": {"notes": ["The remaining notes are on the crystal's structure and ground state.", "Calculated moments can open a gap as narrow as this crystal's in one that is really a metal, as r²SCAN's do in TaSe₂, though a real gap may also be wider."]}, "run_times": {"this_property": ["The learned potential PET-OMat, first guess at the structure, which DFT may not use (26 atoms): 9 s on 4 vCPUs (AMD EPYC).", "The learned potential PET-OMat, screening and relaxations of candidate slabs, 4 runs: from 1.8 min (at most 96 atoms, 1 face) to 3.5 min (at most 96 atoms, 9 faces) on 16 vCPUs, summing to 10 min.", "r²SCAN single point, 19 runs (spin-polarised): from 45 s (26 atoms, 48 k-points) to 7.5 min (52 atoms, 64 k-points, cell with vacuum) on 16 vCPUs, summing to 50 min.", "r²SCAN relaxation in a fixed cell, 7 runs (spin-polarised, cell with vacuum): from 70 s (52 atoms, 8 k-points, 5 steps) to 8.3 min (78 atoms, 6 k-points, 6 steps) on 16 vCPUs, summing to 23 min.", "r²SCAN single point with band energies, 4 runs (spin-polarised): from 16 s (26 atoms, 32 k-points, bands at 1 k-point) to 12 min (78 atoms, 8 k-points, bands at 17 k-points, cell with vacuum) on 16 vCPUs, summing to 20 min.", "HSE06 single point with band energies, 2 runs (26 atoms, 15 k-points, bands at 5 k-points, spin-polarised): 75 s to 1.8 min each on 32 vCPUs (Intel Xeon).", "PBEsol+U single point, 2 runs (26 atoms, 4 k-points, spin-polarised): 11 to 16 s each on 4 vCPUs (AMD EPYC).", "PBEsol+U search for the lowest filling of the orbitals (26 atoms, 4 k-points, spin-polarised, light settings): 2.8 min on 4 vCPUs (AMD EPYC).", "HSE06 single point, 3 runs (spin-polarised, cell with vacuum): from 7.3 min (26 atoms, 9 k-points) to 26 min (52 atoms, 6 k-points) on 16 vCPUs, summing to 43 min.", "Together these used 41 vCPU-hours.", "These runs were for 3 cuts of its faces together."]}}